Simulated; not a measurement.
{"formula": "Cu2MoO4", "space_group": "Fddd", "property": "electric field gradients and quadrupole couplings", "method": {"name": "r²SCAN", "program": "dft", "known_error": "In our tests on 74 crystals, 83 quadrupole couplings of various elements lay typically 10% from the measured ones, and within 25% four times in five, though small ones can be far off."}, "notes": ["The gradients are for atoms at rest. Vzz is the tensor's principal value of largest size. A coupling is the size of eQVzz/h, for the isotope's tabulated quadrupole moment Q (Stone, IAEA, INDC(NDS)-0833, 2021).", "The remaining notes are on the crystal's structure and ground state.", "r²SCAN binds monovalent Cu in oxides too weakly against divalent Cu and the metal, by about 0.1 eV for each Cu atom in our test against measurement. So it makes Cu₂O unstable against CuO and Cu, though the real one is stable.", "r²SCAN puts Cu's and Ag's filled d levels too high, so such a compound's gap is typically 0.8 to 1.5 eV too narrow, and can close."], "caution": "The crystal's structure or ground state is in some doubt; see the notes after the results.", "values": {"sites": {"Cu": {"Vzz_1e21_V_per_m2": -7.46, "asymmetry": 0.17, "Vzz_axis": "towards a neighbouring O", "isotope": "63Cu", "quadrupole_coupling_size_MHz": 39.7, "highest_NQR_line_MHz": 20.0}, "Mo": {"Vzz_1e21_V_per_m2": -1.15, "asymmetry": 0.28, "isotope": "95Mo", "quadrupole_coupling_size_MHz": 0.612, "highest_NQR_line_MHz": 0.181}, "O": {"Vzz_1e21_V_per_m2": 4.14, "asymmetry": 0.24, "isotope": "17O", "quadrupole_coupling_size_MHz": 2.57, "highest_NQR_line_MHz": 0.761}}}, "structure": {"origin_choice": 2, "cell": {"a": 8.917, "b": 9.26, "c": 9.949}, "sites": [["Cu", "16g", 0.125, 0.125, 0.4927], ["Mo", "8a", 0.125, 0.125, 0.125], ["O", "32h", -0.0133, 0.267, 0.4833]], "relaxed_in": "r²SCAN", "starting_structure": "a calculated one from the Open Quantum Materials Database"}, "ground_state": {"method": "r²SCAN", "program": "dft", "energy_above_hull_meV_per_atom": 52, "magnetic_order": "none"}, "notes_on_the_results": {"notes": ["By Löwdin's projections, Cu's d orbitals hold 9.64 electrons, and dxy + dx²−y² − (dxz + dyz)/2 − dz² is +0.29, with z along the axis of Vzz. These counts move charge from anions to cations, so they compare only between sites with like neighbours, and to about 0.03 electron. A positive imbalance makes Vzz more positive, but uneven p orbitals, which aren't counted, often outweigh it.", "The remaining notes are on the crystal's structure and ground state.", "The crystal's relaxation moved far from the starting structure."]}, "run_times": {"this_property": ["r²SCAN single point with electric field gradients (14 atoms, 6×6×6 k-mesh): 12 s on 4 vCPUs (AMD EPYC).", "r²SCAN single point (14 atoms, 6×6×6 k-mesh): 19 s on 4 vCPUs (AMD EPYC).", "Together these used 2.1 vCPU-minutes."]}}